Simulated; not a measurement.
{"formula": "Sr2Cu2ZnO2S2", "space_group": "I4/mmm", "property": "elastic stiffness", "method": {"name": "r²SCAN, from the stresses under strains of about 1% with the atoms relaxed, at 0 K", "program": "dft", "known_error": "In our tests of r²SCAN on semiconductors and insulators without moments, the bulk modulus was typically 6% from the measured one (167 crystals), and the shear modulus 4%, mostly too high (57)."}, "notes": ["The constants are the independent ones, in Voigt's notation, with x along a and y in the plane of a and b.", "The first three moduli are a polycrystal's, as Hill's means of Reuss's and Voigt's bounds, and they give the sound speeds and the Debye temperature. The hydrostatic bulk modulus is a single crystal's, in the limit of zero pressure. The minimum conductivity is Cahill's estimate of what vibrations alone would carry in the same solid fully disordered, at high temperature, and isn't the crystal's.", "An elastically stable crystal can still have unstable vibrations.", "The remaining notes are on the crystal's structure and ground state.", "r²SCAN puts Cu's and Ag's filled d levels too high, so such a compound's gap is typically 0.6 to 1.1 eV too narrow, and can close."], "values": {"bulk_modulus_GPa": 88.4, "shear_modulus_GPa": 48.1, "young_modulus_GPa": 122, "poisson_ratio": 0.27, "elastically_stable": true, "elastic_constants_GPa": {"C11": 180, "C12": 78.9, "C13": 51.0, "C33": 109, "C44": 44.9, "C66": 58.1}, "density_g_per_cm3": 5.44, "hydrostatic_bulk_modulus_GPa": 84.3, "bulk_modulus_bounds_GPa": [84.3, 92.4], "shear_modulus_bounds_GPa": [47.4, 48.8], "universal_anisotropy_index": 0.25, "bulk_over_shear_modulus": 1.84, "young_moduli_along_x_y_z_GPa": [137, 137, 88.9], "linear_compressibilities_along_x_y_z_per_TPa": [2.52, 2.52, 6.82], "longitudinal_sound_speed_km_per_s": 5.29, "transverse_sound_speed_km_per_s": 2.97, "mean_sound_speed_km_per_s": 3.31, "debye_temperature_K": 393, "minimum_lattice_thermal_conductivity_W_per_m_K": 1.0}, "structure": {"cell": {"a": 3.99, "c": 17.769}, "sites": [["Sr", "4e", 0, 0, 0.4081], ["Cu", "4d", 0, 0.5, 0.25], ["Zn", "2a", 0, 0, 0], ["O", "4c", 0, 0.5, 0], ["S", "4e", 0, 0, 0.1737]], "relaxed_in": "r²SCAN", "starting_structure": "a calculated one from the Materials Project"}, "ground_state": {"method": "r²SCAN", "program": "dft", "energy_above_hull_meV_per_atom": 76, "magnetic_order": "none"}, "run_times": {"this_property": ["r²SCAN relaxation in a fixed cell for the elastic constants, 2 runs (9 atoms, 128 k-points, 5 steps): 9 to 11 s each on 16 vCPUs (AMD EPYC).", "r²SCAN relaxation in a fixed cell for the elastic constants, 3 runs (9 atoms, 128 k-points): from 7 s (1 step) to 19 s (4 steps) on 4 vCPUs (AMD EPYC), summing to 44 s.", "Together these used 8.3 vCPU-minutes."]}}